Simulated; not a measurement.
{"formula": "Cs2Cu2Te3", "space_group": "P-1", "property": "relaxed structure and formation energy", "method": {"name": "r²SCAN+rVV10", "program": "dft"}, "notes": ["A learned potential took the relaxation's first steps, and DFT finished it. No distortion of lower symmetry was looked for, except any that an order of spins or orbitals brings, so the crystal may be unstable against one.", "The values with spin–orbit coupling rest on a further run, with no atom moved. All the others leave it out.", "The hull is built from a list of measured and predicted phases of these elements, in the same method. Most of those were relaxed by a learned potential and then loosely by DFT, which in a few left the potential's cell as it was.", "In our tests the cohesive energies of 22 transition metals missed by 0.4 eV per atom on average, and a compound carries its elements' errors in proportion.", "A label such as Te1 counts that element's sites, in the structure's order.", "The formation energy is relative to bcc Cs, fcc Cu and trigonal Te.", "Our list of phases has no other structure of this formula, so none was compared.", "r²SCAN+rVV10 puts Cu's and Ag's filled d levels too high, so such a compound's gap is typically 0.6 to 1.1 eV too narrow, and can close."], "caution": "Some of these results are doubtful; see the notes after them.", "values": {"formation_energy_eV_per_atom": -0.619, "energy_above_hull_meV_per_atom": 71, "cohesive_energy_eV_per_atom": 3.09, "band_gap_eV": 0.46, "gap_is_direct": false, "least_direct_gap_eV": 0.75, "density_g_per_cm3": 5.71, "volume_Å3_per_atom": 32.24, "magnetic_order": "none", "formation_energy_with_spin_orbit_eV_per_atom": -0.614, "band_gap_with_spin_orbit_eV": 0.41, "least_direct_gap_with_spin_orbit_eV": 0.68, "dimensions_of_bonding": 3, "is_polar": false, "nearest_neighbours_Å": {"Cu–Cu": 2.47, "Cu–Te": 2.62, "Cs–Te": 3.63}, "neighbours": {"Cs": "7 Te at 3.63 to 4.07 Å, 2 Cu at 3.67 and 3.70 Å and 2 Cs at 3.97 and 4.05 Å [1 more Te at 4.55 Å]", "Cu": "1 Cu at 2.47 Å and 4 Te at 2.62 to 2.69 Å [CuTe₄, with angles of 73 to 125°]", "Te1": "2 Cu at 2.69 Å (180° apart), 2 Te at 3.16 Å and 4 Cs (2 at 3.63 and 2 at 3.85 Å)", "Te2": "3 Cu (1 at 2.62, 1 at 2.65 and 1 at 2.67 Å), 1 Te at 3.16 Å and 5 Cs at 3.80 to 4.07 Å"}, "lowest_mixture_of_other_formulas": [{"formula": "CsCu2Te2", "space_group": "I4/mmm", "share_of_atoms": 0.714, "formation_energy_eV_per_atom": -0.524, "structure_is_from": "OQMD"}, {"formula": "Cs2Te2", "space_group": "Pbam", "share_of_atoms": 0.286, "formation_energy_eV_per_atom": -1.103, "structure_is_from": "the Materials Project"}], "energy_above_that_mixture_meV_per_atom": 71}, "structure": {"cell": {"a": 4.572, "b": 6.619, "c": 7.748, "alpha": 82.43, "beta": 77.94, "gamma": 81.81}, "sites": [["Cs", "2i", 0.4594, 0.7724, 0.359], ["Cu", "2i", 0.293, 0.6225, 0.9542], ["Te", "1a", 0, 0, 0], ["Te", "2i", 0.152, 0.3291, 0.2179]], "relaxed_in": "r²SCAN+rVV10", "before_relaxation": {"source": "a calculated one from the Alexandria database", "space_group": "P-1", "cell": {"a": 4.645, "b": 6.753, "c": 7.939, "alpha": 82.08, "beta": 77.75, "gamma": 82.02}, "sites": [["Cs", "2i", 0.457, 0.7713, 0.3507], ["Cu", "2i", 0.2904, 0.6212, 0.9556], ["Te", "1a", 0, 0, 0], ["Te", "2i", 0.1539, 0.3239, 0.2129]]}}, "notes_on_the_results": {"notes": ["With a gap as narrow as this crystal's, r²SCAN+rVV10 can put the wrong valley lowest, as it does in Ge.", "Through its 4 Te, Cu shares edges with 2 Cu, and corners with 3 Cu (Cu–Te–Cu 120 to 180°). That count leaves out Cs.", "The relaxed crystal is itself among the listed phases, one from Alexandria.", "No moments survive from a start with parallel spins.", "The band gap is indirect, from a point near k = (0.16, 0.42, 0.28) to the zone-boundary point k = (0.5, 0.5, 0). The least direct gap lies at a point near k = (−0.39, 0.43, 0.05). Here k is in the reciprocal axes of the conventional cell."], "on_the_method": {"known_error": "On compounds with a large volume per atom in our tests, it missed measured formation enthalpies by 0.06 eV per atom and volumes by 1.7% on average. Its competing phases and elements may have used any of our builds. Put on one zero, their energies agreed within 0.13 meV per atom in nine of ten, but about one magnetic run in fifty ended in another state."}}, "run_times": {"relaxation_and_ground_state": ["The learned potential PET-MAD, first guess at the structure, which DFT may not use (7 atoms): 12 s on 4 vCPUs (AMD EPYC).", "r²SCAN+rVV10 single point, 2 runs (7 atoms): 17 s (60 k-points) and 30 s (45 k-points, spin-polarised) on 4 vCPUs (Intel Xeon).", "r²SCAN+rVV10 single point, 2 runs (7 atoms): 17 s (240 k-points) and 17 s (192 k-points) on 16 vCPUs (Intel Xeon).", "r²SCAN+rVV10 relaxation (7 atoms, 90 k-points, 7 steps): 23 s on 16 vCPUs (Intel Xeon).", "r²SCAN+rVV10 single point with band energies, 2 runs (7 atoms, 112 k-points): 12 s (bands at 53 k-points) and 16 s (bands at 321 k-points) on 16 vCPUs (Intel Xeon).", "r²SCAN+rVV10+SOC single point with band energies (7 atoms, 60 k-points, bands at 16 k-points): 21 s on 16 vCPUs (Intel Xeon).", "Together these used 32 vCPU-minutes."]}}